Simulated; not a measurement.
{"property": "capture of carriers at a defect's level", "host": "crystalline InGaZnO₄, with Ga and Zn ordered in rows", "formula": "InGaZnO4", "space_group": "P2/m", "defect": "Al on a site of Ga next to Li on a site of Zn", "symbol": "Al_Ga–Li_Zn", "level": "(+1/0)", "series": ["Capture at the levels of Al_Ga–Li_Zn in crystalline InGaZnO₄, with Ga and Zn ordered in rows", "Capture at the (+1/0) level of Al_Ga in crystalline InGaZnO₄, with Ga and Zn ordered in rows, alone and with a neighbouring defect", "Capture at the (+1/0) level of Li_Zn in crystalline InGaZnO₄, with Ga and Zn ordered in rows, alone and with a neighbouring defect"], "method": "Every value is calculated by DFT, and not measured, in our plane-wave PAW DFT code. Each is under its method's name: the screened hybrid HSE06; DD-r²SCAN, which is r²SCAN with a share of 1/ε∞ = 0.247 of unscreened exact exchange; the middle-range hybrid HISS; or plain r²SCAN, whose gap is too narrow. The cell has 168 sites, on r²SCAN's lattice, with one mean-value k-point and smooth cutoffs centred on 510 eV (HSE06 and HISS) and 540 eV (DD-r²SCAN and r²SCAN). Each charge's start came from a search of many sites, shapes and spins in r²SCAN and HSE06, on an earlier build. HSE06 relaxed those starts. To find two states that a downhill path joins, one charge's structure is then given the other charge and relaxed. Each method relaxed both states at those spins, and followed each along the line through the minima, with closed shells kept unpolarised. Lower electronic states were searched for at both minima's structures, and not at the other points. The points take a looser SCF tolerance than the default, which moved a test's energy by under 0.2 meV. Where the carrier leaves its orbital on the defect, the difference of the two curves is extended as a straight line. Levels have Kumagai and Oba's correction (Phys. Rev. B 89, 195205), and count from that method's own band edges. The ions beyond the cell are added, as a second vibration that a point charge displaces, to the relaxation energies, Huang–Rhys factors, light, barriers and cross-sections. Cross-sections follow Alkauskas, Yan and Van de Walle (Phys. Rev. B 90, 075202), on each method's anharmonic curves. All take HSE06's electron–phonon coupling with the bands within 26 meV of the edge, uncorrected for the cell's charge, and a point charge's Sommerfeld factor at HSE06's harmonic mean mass. That analysis is by our own code. There is no spin–orbit coupling, dispersion term, vibrational entropy or narrowing of the gap by vibrations.", "lab_check": {"result": "This kind missed most of the marks that were set before it was compared with measurements. Only its levels passed. The figures are HSE06's, mostly for Si, Ge and GaN, and no gate oxide or silicon nitride was checked.", "levels": "Passed in HSE06 and DD-r²SCAN, and missed in the other two. 55 of 57 were found, and missed by 0.13 eV on average (10% of the gap), and by up to 0.67. DD-r²SCAN's missed by 0.13, HISS's by 0.18 and r²SCAN's by 0.28. Differences within a host missed by 0.14 eV, which is 90% of their mean size, though those over 0.2 eV had the right sign in 93% of pairs. The only three in oxides (Ga₂O₃ and ZnO) were all about 0.4 eV too shallow (34 to 71% of their depth). HSE06's gaps of GaN and AlN are 8% too narrow, and the other hybrids' 5 to 16% too wide. Oxides' gaps may be further off.", "relaxation_energies": "Missed. 20 were too large by 0.17 eV on average (53% of the measured mean), as an offset and not a factor, and the other hybrids' were larger still. In GaN about 0.07 eV of that comes from how the measured ones are defined. Changes within a host were good to 28%, and those over 0.1 eV had the right sign in 96% of pairs. Ten phonon energies were 37% too low, largely as they leave out the ions beyond the cell.", "light": "Missed. All 16 energies were too low, by 0.45 eV on average (17%; DD-r²SCAN's missed by 12% and HISS's by 11%) and by up to 1.3 in ZnO, though changes over 0.2 eV within a host all had the right sign. Ten widths in GaN were within 11% on average, but their order was unreliable.", "cross_sections": "Missed badly. 30 of 44 got a value. The 16 that release under three times their relaxation energy were off by a median factor of 10, and by up to 10⁵. The other 14 were off by a median factor of about 6,000, and by up to 10¹⁰ or more, nearly all too low, as were all 7 at attractive centres.", "barriers": "Missed. The cross-sections' own had a value for only 11, which missed by 0.02 eV on average, or as much as their size. Of the 16 classical barriers on the curves, 8 were under 0.1 eV, and the rest were 0.12 to 2.3 eV. So a high barrier or a small cross-section here doesn't show that the real capture is slow."}, "known_error": "A random sample, of 69 levels of 25 defects, was repeated in HSE06 in a cell about twice as large, at one k-point. In gaps over 2 eV the levels moved by 0.3% of the gap on average, the relaxation energies by 1.5% of their mean and the barriers by 5% of theirs. In narrower gaps those were 1.3%, 7% and 27%, the last mostly in a few cases. Cross-sections typically moved under twofold, but at worst by over 10⁵ (in Ge). By the later, fuller set of those repeats, about one in nine distances between the minima, and one in seven Huang–Rhys factors, moved by 10% or more. Searching 26 crossings in all coordinates changed their barriers by about 20% of their mean, and lowered 5 by over 0.1 eV. In a small cell, VASP's HSE06 repeated 172 sums of the two relaxation energies to 0.3% of their mean in the wider gaps, and to 0.5% in the narrower. In one more it ended in another electronic state, and was 55% higher. A barrier that rests on an extended curve is rough. Searching 61 defects again, with three times the random moves, found a lower state at 7 of their 183 stable charges (4%).", "definitions": "Q is the mass-weighted distance along the straight line from the higher charge's minimum (x = 0) to the lower's (x = 1). A charge's relaxation energy is its energy at the other's structure above its own minimum. Its phonon energy is from the cell's curvature along Q about that minimum, and its Huang–Rhys factor counts the phonons in its relaxation. A barrier on the curves is the least classical energy at which the two states meet, with the carrier at its band's edge. Tunnelling or a crossing off the line can make a real activation energy far lower, and a repulsive centre's field adds to it. Marcus's is (released − λ)²/4λ, for the mean relaxation energy λ, where the two are within twofold. A capture is inverted if it releases more than the final charge's relaxation energy. Light's energies are vertical ones, between the level and that band's edge. They're given where they lie in the gap and both charges keep the carrier on the defect, and don't show that it glows. A width is at half height, for a Gaussian. It takes one vibration along the line for all those in the cell, and so is narrower than they would give wherever soft and stiff ones both take part. A cross-section is for direct capture by many phonons alone, into one final structure, and is the coefficient over √(3kT/m), with the density-of-states mass. It leaves out capture through excited or hydrogen-like states, other vibrations, Auger capture and light, so a real one can be far larger. The carrier is taken to be in its band, though many oxides trap holes by themselves. A host's atom between the sites, with an empty site beside it, has sometimes just swung aside by about 1 Å, with its bonds whole. A small v is a vacancy.", "notes_with_values_in_HSE06_unless_they_name_another_method": ["Some of these results are doubtful; see the notes after them."], "band_gap_eV": {"HSE06": 3.02, "DD-r²SCAN": 4.08, "HISS": 4.04, "r²SCAN": 1.79}, "level_above_valence_band_eV": {"HSE06": 0.24, "DD-r²SCAN": 0.89, "HISS": 0.77}, "distance_between_the_minima_u½Å": {"HSE06": 2.7, "DD-r²SCAN": 2.94, "HISS": 2.99}, "longest_move_of_an_atom_Å": {"HSE06": 0.15, "DD-r²SCAN": 0.17, "HISS": 0.17}, "part_of_each_relaxation_energy_from_ions_beyond_the_cell_eV": 0.26, "states": [{"charge": 1, "net_spin_μB": 2, "structure_in_HSE06": "One Li lies on a 5-fold site of Zn, with 5 O at 1.90 to 2.34 Å. One Al lies on a 5-fold site of Ga, with 5 O at 1.80 to 1.99 Å. Those two atoms are 3.11 Å apart.", "relaxation_is_a_rough_one_from_an_extended_curve_in": "HSE06 and DD-r²SCAN", "relaxation_energy_eV": {"HSE06": 0.71, "DD-r²SCAN": 1.05, "HISS": 1.12}, "phonon_energy_meV": {"HSE06": 27, "DD-r²SCAN": 30, "HISS": 31}, "Huang_Rhys_factor": {"HSE06": 20.0, "DD-r²SCAN": 31.0, "HISS": 32.0}}, {"charge": 0, "net_spin_μB": 1, "structure_in_HSE06": "One Li lies on a 5-fold site of Zn, with 5 O at 1.94 to 2.43 Å. One Al lies on a 5-fold site of Ga, with 5 O at 1.78 to 1.99 Å. Those two atoms are 3.21 Å apart.", "relaxation_energy_eV": {"HSE06": 1.14, "DD-r²SCAN": 1.34, "HISS": 1.42}, "phonon_energy_meV": {"HSE06": 34, "DD-r²SCAN": 34, "HISS": 34}, "Huang_Rhys_factor": {"HSE06": 30.0, "DD-r²SCAN": 36.0, "HISS": 37.0}}], "electron_capture": {"reaction": "Al_Ga–Li_Zn(+1) + e⁻ → Al_Ga–Li_Zn(0)", "centre": "attractive", "energy_released_eV": {"HSE06": 2.78, "DD-r²SCAN": 3.2, "HISS": 3.28}, "barrier_rests_on_an_extended_curve_in": "HSE06, DD-r²SCAN and HISS", "Marcus's_barrier_eV": {"HSE06": 0.92, "DD-r²SCAN": 0.84, "HISS": 0.8}, "emitted_light_eV": {"HSE06": 1.64, "DD-r²SCAN": 1.86, "HISS": 1.86}, "its_width_at_0_K_eV": {"DD-r²SCAN": 0.54, "HISS": 0.56}, "doubts_on_the_cross_section": "The coupling along the line is very weak, as it is where symmetry forbids it, so other vibrations, or a band just past the edge, may carry the capture. The coupling was taken at a minimum beyond the stretch over which the curves follow one orbital, so it may be another orbital's. An attractive centre often captures much faster through its hydrogen-like states.", "direct_multiphonon_cross_section_at_300_K_cm²": {"HSE06": 7.1e-23, "DD-r²SCAN": 9.7e-24, "HISS": 1.8e-23}, "its_range_among_the_hybrids_in_decades": 0.9, "in_HSE06": {"coupling_eV_per_u½Å": 0.0028, "coupling_taken_at": "Al_Ga–Li_Zn(+1)", "Sommerfeld_factor_at_300_K": 6.9, "coefficient_at_300_K_cm³_per_s": 1.7e-15, "cross_section_cm²": {"150 K": 2.6e-24, "450 K": 1.1e-21}, "its_activation_energy_near_300_K_eV": 0.17}}, "hole_capture": {"reaction": "Al_Ga–Li_Zn(0) + h⁺ → Al_Ga–Li_Zn(+1)", "centre": "neutral", "energy_released_eV": {"HSE06": 0.24, "DD-r²SCAN": 0.89, "HISS": 0.77}, "barrier_rests_on_an_extended_curve_in": "DD-r²SCAN and HISS", "barrier_on_the_curves_eV": {"DD-r²SCAN": 0.01, "HISS": 0.05}, "Marcus's_barrier_eV": {"HSE06": 0.13, "DD-r²SCAN": 0.02, "HISS": 0.05}, "absorbed_light_that_frees_the_carrier_eV": {"HSE06": 1.38, "DD-r²SCAN": 2.22, "HISS": 2.18}, "doubts_on_the_cross_section": "The coupling was taken at a minimum beyond the stretch over which the curves follow one orbital, so it may be another orbital's. A value over 2.1e-14 cm² passes what s-wave scattering allows at 300 K, so it only shows that the capture is very fast.", "direct_multiphonon_cross_section_at_300_K_cm²": {"HSE06": 5.4e-16, "DD-r²SCAN": 2.4e-14, "HISS": 5.4e-15}, "its_range_among_the_hybrids_in_decades": 1.6, "in_HSE06": {"coupling_eV_per_u½Å": 0.031, "coupling_taken_at": "Al_Ga–Li_Zn(+1)", "Sommerfeld_factor_at_300_K": 1.0, "coefficient_at_300_K_cm³_per_s": 4.4e-09, "cross_section_cm²": {"150 K": 1.3e-16, "450 K": 1.1e-15}, "its_activation_energy_near_300_K_eV": 0.05}}, "agreement_between_methods": {"the_level_lies": {"in the gap's lower half": "HSE06, DD-r²SCAN and HISS"}, "the_lower_barrier_on_the_curves_is": {"the hole's": "HSE06, DD-r²SCAN and HISS"}, "the_electron's_capture_is": {"inverted": "HSE06, DD-r²SCAN and HISS"}, "the_hole's_capture_is": {"not inverted": "HSE06, DD-r²SCAN and HISS"}, "range_of_λ_among_the_hybrids_as_percent_of_its_mean": 30}, "atoms_in_HSE06": {"orbital_that_takes_the_carrier": "By Löwdin's projections at x = 0.5 and one k-point, which can make like atoms differ, it has 58% on O8 (mostly p), 6% on O10 (mostly p) and 6% on O6 (mostly p), and 5% on the half of the atoms that is furthest from the defect.", "bonds_and_near_distances_that_change_most_Å_from_+1_to_0": ["Zn1–O8 2.531 → 2.272", "O8–Li1 2.146 → 2.007", "O7–Li1 2.068 → 2.198", "Ga2–O8 1.978 → 1.867", "Ga1–O8 1.975 → 1.866", "Zn1–O9 1.934 → 2.029"], "columns": "atom | place at x = 0, in Å from the defect's middle | move to x = 1, in Å | moments at x = 0 and 1, in μB | Bader charges likewise", "nearest_atoms": ["Li1 | 0.09 -0.90 -1.26 | -0.10 -0.11 -0.03 | 0.00 0.00 | 0.90 0.90", "Al1 | -0.09 0.90 1.26 | 0.01 0.00 0.02 | 0.01 0.01 | 2.58 2.58", "O1 | -0.01 -0.89 1.07 | 0.03 0.01 0.06 | 0.01 0.00 | -1.48 -1.49", "O2 | -1.59 1.89 1.07 | 0.00 0.00 0.01 | 0.00 0.00 | -1.47 -1.48", "O3 | 1.50 1.82 1.21 | -0.01 0.00 -0.03 | 0.70 0.66 | -0.98 -1.02", "O4 | -0.02 0.94 3.14 | 0.00 0.02 0.02 | 0.04 0.03 | -1.43 -1.43", "O5 | 1.67 -1.87 -0.86 | -0.01 0.00 0.00 | 0.00 0.00 | -1.37 -1.37", "O6 | -0.09 -0.96 -3.23 | 0.03 0.01 -0.03 | 0.04 0.00 | -1.32 -1.33", "O7 | 0.18 1.09 -0.69 | 0.00 0.01 0.02 | 0.16 0.21 | -1.36 -1.31", "O8 | -1.77 -1.97 -1.12 | 0.01 0.00 0.11 | 0.76 0.00 | -0.86 -1.37", "Zn1 | -1.65 -1.91 1.40 | -0.01 -0.01 -0.15 | 0.02 0.00 | 1.34 1.36", "Ga1 | -3.44 -0.94 -1.25 | 0.10 -0.07 0.02 | 0.00 0.00 | 1.99 1.99", "Ga2 | -1.71 -3.95 -1.25 | -0.01 0.12 0.02 | 0.00 0.00 | 1.99 1.99", "O9 | -1.66 -1.91 3.34 | 0.00 0.00 -0.05 | 0.01 0.00 | -1.31 -1.30", "O10 | -1.73 -3.79 0.84 | 0.01 -0.08 0.10 | 0.04 0.00 | -1.31 -1.34"]}, "curves_in_HSE06": {"columns": "x | Q in u½Å | the cell's energy in eV above its own minimum, of Al_Ga–Li_Zn(+1) | of Al_Ga–Li_Zn(0). Brackets mark a point that the curve leaves out, as one charge's electrons are changing their state there or before it, and a dash one that wasn't obtained.", "points": ["-1.88 | -5.08 | 2.598 | –", "-1.39 | -3.75 | 1.401 | –", "-0.92 | -2.49 | 0.608 | –", "-0.48 | -1.30 | 0.161 | (1.192)", "0.00 | 0.00 | 0.000 | (0.879)", "0.25 | 0.68 | 0.039 | 0.519", "0.50 | 1.35 | 0.145 | 0.236", "0.75 | 2.03 | 0.276 | 0.060", "1.00 | 2.70 | (0.355) | 0.000", "1.38 | 3.74 | (0.517) | 0.149", "1.76 | 4.77 | (0.962) | 0.614", "2.14 | 5.78 | – | 1.417", "2.52 | 6.80 | – | 2.622"]}, "host_crystal": {"primitive_cell_Å": ["6.6346 0.0248 0.0275", "-1.6479 2.8543 0.0000", "1.6985 0.9806 8.6074"], "supercell_matrix": [[-2, -3, 1], [0, 3, -1], [-1, -3, -1]], "nearest_image_Å": 13.2, "means_over_directions_in_r²SCAN": {"optical_permittivity": 4.05, "static_permittivity": 11.9, "mean_longitudinal_optical_phonon_meV": 70}, "masses_of_one_band_and_valley_in_HSE06": {"electron": {"density_of_states": 0.25, "harmonic_mean": 0.25}, "hole": {"density_of_states": 2.1, "harmonic_mean": 1.7}}}, "notes_on_the_results": {"notes_with_values_in_HSE06_unless_they_name_another_method": ["In the search for starts this pair at +1 and 0 lay above its separated parts at every Fermi level, so there it isn't bound, and would last only while they can't move.", "In HSE06 and HISS the carrier changes its orbital on the defect between the minima. The curves keep to one orbital, so barriers beyond that change are less sure.", "In r²SCAN a carrier spread over the cell on relaxing, so there are no values."]}, "run_times": ["HSE06 relaxation and search for lower electronic states in our DFT code, 3 runs (168 atoms): 31 to 42 s each on one H100.", "HSE06 in our DFT code: both charges' relaxations, the points of both curves, and the searches for lower electronic states (168 atoms): 312 s on one H100.", "HSE06 relaxation of the perfect supercell, and band edges in the primitive cell, in our DFT code (168 atoms): 20 s on one H200.", "HSE06 electron–phonon couplings with the band edges in our DFT code (168 atoms): 124 s on one H100.", "DD-r²SCAN in our DFT code: both charges' relaxations, the points of both curves, and the searches for lower electronic states (168 atoms): 335 s on one H100.", "DD-r²SCAN relaxation of the perfect supercell, and band edges in the primitive cell, in our DFT code (168 atoms): 27 s on one H200.", "HISS in our DFT code: both charges' relaxations, the points of both curves, and the searches for lower electronic states (168 atoms): 349 s on one H100.", "HISS relaxation of the perfect supercell, and band edges in the primitive cell, in our DFT code (168 atoms): 41 s on one H200.", "r²SCAN in our DFT code: both charges' relaxations, the points of both curves, and the searches for lower electronic states (168 atoms): 1,638 s on 32 vCPUs (AMD EPYC 9755).", "r²SCAN relaxation of the perfect supercell, and band edges in the primitive cell, in our DFT code (168 atoms): 18 s on 32 vCPUs (AMD EPYC)."]}